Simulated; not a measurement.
{"formula": "Tl2TcCl2F4", "space_group": "C2/m", "property": "relaxed structure and formation energy", "method": {"name": "r²SCAN", "program": "our DFT code", "known_error": "On oxides and halides in our tests, it missed measured formation enthalpies by 0.07 eV per atom and volumes by 1% on average. Its competing phases and elements may have used any of our builds. Put on one zero, their energies agreed within 0.13 meV per atom in nine of ten, but about one magnetic run in fifty ended in another state."}, "notes": ["The values with spin–orbit coupling rest on a further run, with no atom moved and the spins started along c. All the others leave it out. In our tests on six compounds, our DFT code and VASP differed by 0.01 eV per atom on average in the coupling's effect on the formation energy.", "The hull is built from a list of measured and predicted phases of these elements, in the same method. Most of those were relaxed by a learned potential and then loosely by DFT, which in a few left the potential's cell as it was.", "In our tests the cohesive energies of 22 transition metals missed by 0.4 eV per atom on average, and a compound carries its elements' errors in proportion.", "Without spin–orbit coupling, which lowers free atoms of Tl, Pb, Bi and Po, the cohesive energy is too high.", "The density takes Tc's mass number as 98.", "The formation energy is relative to hcp Tl, hcp Tc, Cl₂ molecules and F₂ molecules.", "Our list of phases has no other structure of this formula, so none was compared.", "Technetium has no stable isotope, so this crystal is radioactive.", "Its gap is called direct or indirect in the zone of the magnetic cell, which is twice as large as the crystal's primitive cell and folds its bands.", "r²SCAN can choose the wrong magnetic order, or give one to a crystal that really has none."], "caution": "Some of these results are doubtful; see the notes after them.", "structure": {"cell": {"a": 11.547, "b": 6.205, "c": 5.188, "beta": 93.29}, "sites": [["Tl", "4i", 0.3609, 0, 0.3304], ["Tc", "2a", 0, 0, 0], ["Cl", "4i", 0.1838, 0, 0.8178], ["F", "8j", 0.0539, 0.2281, 0.2338]], "relaxed_in": "r²SCAN", "before_relaxation": {"source": "a calculated one from the Alexandria database", "space_group": "C2/m", "cell": {"a": 11.964, "b": 6.217, "c": 5.387, "beta": 92.66}, "sites": [["Tl", "4i", 0.3602, 0, 0.3389], ["Tc", "2a", 0, 0, 0], ["Cl", "4i", 0.1828, 0, 0.8408], ["F", "8j", 0.0463, 0.2305, 0.234]]}}, "values": {"formation_energy_eV_per_atom": -1.922, "energy_above_hull_meV_per_atom": 31, "cohesive_energy_eV_per_atom": 3.76, "band_gap_eV": 2.26, "gap_is_direct": false, "least_direct_gap_eV": 2.28, "density_g_per_cm3": 5.85, "volume_Å3_per_atom": 20.62, "magnetic_order": "antiferromagnetic", "kind_of_order_is_decided_in_this_method": true, "net_moment_μB_per_formula_unit": 0.0, "formation_energy_with_spin_orbit_eV_per_atom": -1.878, "band_gap_with_spin_orbit_eV": 2.19, "dimensions_of_bonding": 3, "is_polar": false, "nearest_neighbours_Å": {"Tc–F": 1.94, "Tc–Cl": 2.37, "Tl–F": 2.86}, "neighbours": {"Tl": "4 F (2 at 2.86 and 2 at 2.95 Å) and 4 Cl (2 at 3.23, 1 at 3.26 and 1 at 3.34 Å)", "Tc": "4 F at 1.94 Å and 2 Cl at 2.37 Å [TcF₄Cl₂ octahedron, angles 86 to 94°]", "Cl": "1 Tc at 2.37 Å and 4 Tl (2 at 3.23, 1 at 3.26 and 1 at 3.34 Å)", "F": "1 Tc at 1.94 Å and 2 Tl at 2.86 and 2.95 Å"}, "shortest_distances_of_other_pairs_Å": {"Tl–Tl": 3.57, "Tl–Tc": 3.93}, "lowest_mixture_of_other_formulas": [{"formula": "Tl2TcF6", "space_group": "P-3m1", "share_of_atoms": 0.667, "formation_energy_eV_per_atom": -2.334, "structure_is_from": "OQMD"}, {"formula": "Tl2TcCl6", "space_group": "Fm-3m", "share_of_atoms": 0.333, "formation_energy_eV_per_atom": -1.189, "structure_is_from": "Alexandria"}], "energy_above_that_mixture_meV_per_atom": 31}, "notes_on_the_results": {"notes": ["DFT reaches this structure both by itself and after a learned potential has taken the relaxation's first steps. No distortion of lower symmetry was looked for, except any that an order of spins or orbitals brings, so the crystal may be unstable against one.", "Through its 4 Cl and 4 F, Tl shares a face with 1 Tl, edges with 4 Tl and 2 Tc, and corners with 4 Tl and 4 Tc. Through its 2 Cl and 4 F, Tc shares edges with 4 Tl, and corners with 8 Tl.", "Without a U, the gap in r²SCAN of a compound with moments on an open d shell can be several times too narrow."]}, "run_times": {"relaxation_and_ground_state": ["The learned potential PET-MAD, first guess at the structure, which DFT may not use (9 atoms): 15 s on 4 vCPUs (AMD EPYC).", "Our DFT code, r²SCAN single point, 10 runs: from 9 s (9 atoms, 48 k-points, spin-polarised, light settings) to 18 s (9 atoms, 48 k-points, spin-polarised) on 4 vCPUs (Intel Xeon), summing to 2.1 min.", "Our DFT code, r²SCAN single point, 2 runs (18 atoms, spin-polarised, light settings): 7 s (24 k-points) and 9 s (30 k-points) on 16 vCPUs (Intel Xeon).", "Our DFT code, r²SCAN relaxation, 4 runs (spin-polarised): from 9 s (9 atoms, 36 k-points, 6 steps) to 16 s (9 atoms, 48 k-points, 9 steps) on 16 vCPUs, summing to 49 s.", "Our DFT code, r²SCAN single point with band energies, 3 runs (18 atoms, spin-polarised): from 11 s (24 k-points, bands at 10 k-points) to 26 s (108 k-points, bands at 65 k-points) on 16 vCPUs (Intel Xeon), summing to 62 s.", "Our DFT code, r²SCAN+SOC single point with band energies (18 atoms, 24 k-points, bands at 10 k-points): 28 s on 16 vCPUs (Intel Xeon).", "Together these used 51 vCPU-minutes."]}}